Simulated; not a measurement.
{"material": "amorphous Y₀.₇Sm₀.₃O₁.₅ on GaAs", "family": "amorphous insulators on silicon, germanium and other cubic channels", "design": {"channel": "GaAs", "host": "Y", "guest": "Sm", "share": 0.3, "nitrogen": 0}, "what": "one cell of amorphous Y₀.₇Sm₀.₃O₁.₅", "formula": "Sm12Y28O60", "method": "Quenched from the melt with the learned potential PET-MAD, which also gave the vibrations, and relaxed with its cell in r²SCAN (our DFT code). The gap with vibrations is from one snapshot, so its difference from the gap at rest is noisy. A gap is at Γ. It passes over one filled level for every 20 anions, and up to as many empty ones that are spread over fewer than ten atoms. The optical permittivity is from r²SCAN in VASP.", "check_against_measurements": {"summary": "This method failed its check, against internal photoemission from one group on 12 channels and photoemission from seven groups on silicon. Between channels, a change in the insulator's conduction edge over the channel's valence edge was 0.68 eV off (root mean square), where 0.5 was allowed and predicting no change gives 0.70. A change of insulator was 0.69 eV off for electrons, against 0.64, and 0.87 for holes, against 0.92. Without silica, both were about twice as far off as predicting no change. Against internal photoemission, the conduction edges of insulators other than silica lay 0.5 eV too low on silicon, on average, and 0.5 eV too high on germanium. Barriers for holes were 0.7 eV too high on average, and Al₂O₃'s and HfO₂'s on silicon 0.9 to 2.3 eV too high. Nine of the alloy channels weren't compared, SiGe among them. The channel's gap, which the barrier for electrons subtracts, is unchecked, as are the density, the permittivity and the bonds.", "properties": {}}, "known_limit": "Where our DFT code holds a lanthanide's 4f shell in the core, it uses pslibrary's PAW files with an added f projector. That projector was set by agreement with VASP, so a repeat in VASP isn't wholly independent.", "caveats": ["The learned potential treated Sm as Y. DFT has Sm with its 4f shell in the core, so the edges leave out any 4f levels.", "By our own rule, a cell is partly crystallised if its cations' strongest Bragg peak is over half a perfect crystal's. Glassy ones have 0.15 to 0.4 of it, and some lie between.", "The hybrid's gaps of these glasses can miss those of real films by about 2 eV either way. Silica's is 9.9 eV against a measured 8.9 (Afanas'ev and Stesmans, 2000)."], "quench_ps": 13.8, "partly_crystallised": false, "density_g_cm3": 5.575, "optical_permittivity_zz": 3.845, "gap_ev": {"r2scan": 3.832, "hse06": 4.814, "dielectric_dependent_pbe0": 5.637, "dielectric_dependent_pbe0_with_vibrations": 5.602}, "cations": {"Sm": {"anions_around": 6.5, "median_bond_angstrom": 2.363}, "Y": {"anions_around": 6.107, "median_bond_angstrom": 2.287}}, "largest_force_left_ev_angstrom": 0.018, "structure_from_learned_potential": {"lattice_angstrom": [[11.615, 0.0, 0.0], [0.0, 11.615, 0.0], [0.0, 0.0, 11.615]], "sites_fractional": [["Sm", 0.1494, 0.6722, 0.359], ["Sm", 0.8802, 0.3441, 0.2022], ["Sm", 0.8146, 0.3281, 0.7238], ["Y", 0.2674, 0.4069, 0.7797], ["Y", 0.0092, 0.8585, 0.8438], ["O", 0.022, 0.6297, 0.4944], ["O", 0.4073, 0.0777, 0.8276], ["Y", 0.7164, 0.1022, 0.2816], ["O", 0.487, 0.5064, 0.5506], ["O", 0.6161, 0.3169, 0.6332], ["O", 0.9927, 0.4197, 0.3493], ["O", 0.8783, 0.9379, 0.9621], ["O", 0.1878, 0.2648, 0.8747], ["Sm", 0.4515, 0.3114, 0.234], ["O", 0.8744, 0.9182, 0.7048], ["O", 0.8869, 0.9287, 0.4329], ["O", 0.8085, 0.7323, 0.5216], ["O", 0.7634, 0.4448, 0.0786], ["Y", 0.4917, 0.9059, 0.6242], ["O", 0.2494, 0.5145, 0.3455], ["Y", 0.5816, 0.8309, 0.0997], ["O", 0.6346, 0.6277, 0.7806], ["Sm", 0.1516, 0.3899, 0.2445], ["O", 0.1625, 0.8025, 0.9574], ["Y", 0.5405, 0.1744, 0.736], ["O", 0.6221, 0.6544, 0.0364], ["Y", 0.1721, 0.1318, 0.1678], ["Y", 0.2625, 0.1613, 0.4787], ["O", 0.318, 0.7624, 0.285], ["O", 0.7824, 0.1926, 0.114], ["O", 0.2724, 0.0378, 0.0411], ["O", 0.9076, 0.4733, 0.835], ["O", 0.09, 0.7334, 0.1822], ["Y", 0.3567, 0.2041, 0.9639], ["O", 0.6115, 0.8611, 0.9102], ["Y", 0.6695, 0.5668, 0.2109], ["Y", 0.4937, 0.7097, 0.8841], ["Y", 0.4615, 0.6474, 0.3853], ["O", 0.1292, 0.9954, 0.8007], ["O", 0.3619, 0.2932, 0.3982], ["Y", 0.9771, 0.2705, 0.476], ["O", 0.0164, 0.9926, 0.1652], ["O", 0.2318, 0.0046, 0.2957], ["O", 0.6832, 0.4082, 0.8514], ["O", 0.555, 0.7733, 0.5134], ["Y", 0.0844, 0.6314, 0.0114], ["Y", 0.2934, 0.8844, 0.4246], ["Y", 0.7338, 0.9711, 0.8382], ["O", 0.2634, 0.2819, 0.6226], ["O", 0.0795, 0.1124, 0.5389], ["Y", 0.9048, 0.8225, 0.1357], ["O", 0.3854, 0.5696, 0.7967], ["O", 0.4379, 0.3209, 0.8261], ["Sm", 0.2596, 0.6831, 0.6905], ["O", 0.7332, 0.9189, 0.1901], ["O", 0.6608, 0.9935, 0.4256], ["O", 0.0282, 0.2434, 0.1027], ["O", 0.1122, 0.8531, 0.4369], ["O", 0.2008, 0.5142, 0.636], ["Y", 0.7673, 0.5678, 0.9258], ["Y", 0.7859, 0.0305, 0.5601], ["Y", 0.7112, 0.8177, 0.372], ["O", 0.7642, 0.4232, 0.3199], ["O", 0.6612, 0.587, 0.4158], ["O", 0.8151, 0.4879, 0.5915], ["O", 0.6317, 0.0113, 0.6776], ["Sm", 0.2426, 0.8547, 0.1361], ["Y", 0.9219, 0.1071, 0.0281], ["Y", 0.3149, 0.4374, 0.5054], ["Y", 0.0283, 0.02, 0.3614], ["O", 0.0454, 0.4706, 0.1064], ["O", 0.4001, 0.8184, 0.0273], ["O", 0.3069, 0.7099, 0.5117], ["O", 0.686, 0.1573, 0.8562], ["O", 0.5717, 0.7383, 0.262], ["O", 0.9419, 0.2097, 0.8612], ["O", 0.8341, 0.2032, 0.5848], ["O", 0.1284, 0.2187, 0.3397], ["O", 0.3708, 0.0129, 0.5375], ["Y", 0.0898, 0.169, 0.7301], ["Sm", 0.2951, 0.9374, 0.8789], ["Sm", 0.8641, 0.562, 0.4126], ["Y", 0.6723, 0.6404, 0.5935], ["O", 0.599, 0.24, 0.3257], ["O", 0.8261, 0.6901, 0.2592], ["O", 0.137, 0.512, 0.8693], ["O", 0.3874, 0.8157, 0.7566], ["O", 0.9164, 0.7022, 0.9794], ["O", 0.51, 0.4816, 0.2821], ["Sm", 0.9729, 0.8068, 0.5597], ["Sm", 0.0352, 0.3631, 0.9417], ["O", 0.0678, 0.7263, 0.7151], ["Sm", 0.0124, 0.5295, 0.6797], ["Y", 0.6243, 0.3876, 0.4453], ["Y", 0.6693, 0.2873, 0.9946], ["Y", 0.5389, 0.457, 0.7425], ["O", 0.8832, 0.167, 0.3406], ["O", 0.2801, 0.2856, 0.1382], ["O", 0.0127, 0.3403, 0.6581], ["O", 0.5089, 0.2445, 0.0666]]}, "structure_after_r2scan": {"lattice_angstrom": [[11.543, 0.284, -0.368], [0.284, 11.756, 0.136], [-0.368, 0.136, 11.551]], "sites_fractional": [["Sm", 0.1464, 0.6772, 0.3685], ["Sm", 0.8832, 0.3499, 0.1987], ["Sm", 0.8166, 0.3038, 0.7448], ["Y", 0.2839, 0.398, 0.7891], ["Y", 0.0029, 0.8542, 0.8479], ["O", 0.021, 0.6361, 0.5071], ["O", 0.4196, 0.0688, 0.8402], ["Y", 0.696, 0.116, 0.2598], ["O", 0.5129, 0.5002, 0.5403], ["O", 0.6118, 0.3008, 0.6534], ["O", 0.0028, 0.4287, 0.3636], ["O", 0.8767, 0.9356, 0.963], ["O", 0.2094, 0.2469, 0.865], ["Sm", 0.4523, 0.3256, 0.241], ["O", 0.8656, 0.9359, 0.7002], ["O", 0.8822, 0.937, 0.4298], ["O", 0.7926, 0.7411, 0.5215], ["O", 0.7492, 0.4507, 0.0781], ["Y", 0.5061, 0.9039, 0.6618], ["O", 0.2698, 0.5283, 0.3381], ["Y", 0.5826, 0.8425, 0.0788], ["O", 0.6327, 0.6194, 0.7701], ["Sm", 0.1624, 0.3899, 0.2603], ["O", 0.1599, 0.7918, 0.9582], ["Y", 0.4854, 0.1778, 0.703], ["O", 0.6351, 0.6719, 0.0215], ["Y", 0.1737, 0.1273, 0.1767], ["Y", 0.264, 0.1613, 0.4741], ["O", 0.3124, 0.7756, 0.2978], ["O", 0.7799, 0.2076, 0.1165], ["O", 0.2748, 0.0324, 0.05], ["O", 0.9145, 0.4595, 0.8448], ["O", 0.0847, 0.7289, 0.1768], ["Y", 0.371, 0.1839, 0.9821], ["O", 0.5956, 0.8627, 0.8506], ["Y", 0.6629, 0.5757, 0.1996], ["Y", 0.4951, 0.7, 0.8745], ["Y", 0.4537, 0.6466, 0.3561], ["O", 0.1214, 0.9783, 0.7908], ["O", 0.3289, 0.3087, 0.385], ["Y", 0.9723, 0.2727, 0.4743], ["O", 0.0344, 0.9831, 0.1722], ["O", 0.2462, 0.0228, 0.3362], ["O", 0.6923, 0.4073, 0.8558], ["O", 0.5205, 0.7902, 0.5152], ["Y", 0.083, 0.6228, 0.01], ["Y", 0.3127, 0.8788, 0.4525], ["Y", 0.732, 0.9809, 0.8262], ["O", 0.3334, 0.2854, 0.6279], ["O", 0.0888, 0.1222, 0.5433], ["Y", 0.9047, 0.8215, 0.1316], ["O", 0.3915, 0.5576, 0.7934], ["O", 0.4632, 0.3107, 0.8578], ["Sm", 0.2434, 0.6732, 0.6911], ["O", 0.7281, 0.9313, 0.1739], ["O", 0.6511, 0.0015, 0.4012], ["O", 0.0222, 0.2291, 0.1003], ["O", 0.1228, 0.8578, 0.4575], ["O", 0.2016, 0.4931, 0.6371], ["Y", 0.7729, 0.5641, 0.9237], ["Y", 0.7691, 0.0513, 0.5379], ["Y", 0.7015, 0.8273, 0.3569], ["O", 0.7645, 0.4283, 0.3241], ["O", 0.6505, 0.6155, 0.394], ["O", 0.7998, 0.4881, 0.5857], ["O", 0.6283, 0.0406, 0.6666], ["Sm", 0.2323, 0.8527, 0.134], ["Y", 0.9031, 0.1101, 0.0197], ["Y", 0.3305, 0.4504, 0.5101], ["Y", 0.0279, 0.0226, 0.3679], ["O", 0.0428, 0.4655, 0.1072], ["O", 0.4033, 0.8122, 0.0128], ["O", 0.302, 0.6795, 0.5124], ["O", 0.7328, 0.1571, 0.8852], ["O", 0.5594, 0.7588, 0.2382], ["O", 0.9617, 0.1955, 0.8595], ["O", 0.8088, 0.2311, 0.5596], ["O", 0.1131, 0.2166, 0.3373], ["O", 0.3771, 0.0241, 0.5721], ["Y", 0.0947, 0.1553, 0.7359], ["Sm", 0.2976, 0.9305, 0.8759], ["Sm", 0.8597, 0.5735, 0.4111], ["Y", 0.6529, 0.6455, 0.5792], ["O", 0.598, 0.249, 0.3535], ["O", 0.8232, 0.702, 0.253], ["O", 0.153, 0.5016, 0.876], ["O", 0.3731, 0.8052, 0.7476], ["O", 0.9136, 0.7, 0.9753], ["O", 0.4971, 0.5064, 0.2317], ["Sm", 0.9633, 0.8143, 0.5664], ["Sm", 0.0583, 0.3475, 0.9489], ["O", 0.0485, 0.7129, 0.7339], ["Sm", 0.0056, 0.5179, 0.6832], ["Y", 0.6683, 0.3662, 0.4783], ["Y", 0.6502, 0.2876, 0.9905], ["Y", 0.5471, 0.4501, 0.741], ["O", 0.8726, 0.1622, 0.3458], ["O", 0.2766, 0.2777, 0.1294], ["O", 0.0121, 0.3246, 0.6608], ["O", 0.5266, 0.206, 0.1037]]}, "run_times": ["r²SCAN and HSE06 on the channel's crystal in our DFT code (8 atoms): 46 s on 16 vCPUs (Intel Xeon).", "melt, quench and vibrations of the glass with PET-MAD, 6 runs (100 atoms): 1,070 to 2,047 s each on 4 vCPUs (AMD EPYC, Intel Xeon).", "r²SCAN relaxation of the glass in our DFT code, 6 runs (100 atoms): 304 to 587 s each on 16 vCPUs (AMD EPYC, Intel Xeon).", "levels of the glass in our DFT code, once with HSE06 and twice with dielectric-dependent PBE0, 6 runs (100 atoms): 270 to 549 s each on 16 vCPUs (AMD EPYC, Intel Xeon).", "melt and quench of the insulator on the channel with PET-MAD, 10 runs (225 atoms): 669 to 1,077 s each on 16 vCPUs (AMD EPYC, Intel Xeon).", "r²SCAN relaxation of the stack in our DFT code, 10 runs (225 atoms): 293 to 759 s each on 16 vCPUs (AMD EPYC, Intel Xeon)."]}